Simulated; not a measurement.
{"formula": "LiBeH3", "space_group": "P-1", "property": "Bader charges", "method": {"name": "r²SCAN, with Bader's analysis of the density", "program": "our DFT code", "known_error": "In our tests on over 100 crystals, our DFT code's and VASP's mean charges of an element differed by 0.01 e in the median, and by about 0.3 e at most, in perchlorates, where our DFT code's match a calculation with all the electrons."}, "notes": ["A Bader charge is not an oxidation state: in a salt it's usually smaller, and in an alloy it also counts how the atoms share the space.", "Our own script averages the atoms' charges, and gives any maximum of the density on a bond between two like atoms of a non-metal or metalloid to those atoms.", "The remaining notes are on the crystal's structure and ground state.", "The gap in r²SCAN is typically 20 to 30% too narrow, by our tests."], "values": {"mean_charges_e": {"Li": 0.89, "Be": 1.64, "H": -0.85}, "mean_basin_volumes_Å3": {"Li": 3.6, "Be": 2.1, "H": 11.6}}, "structure": {"cell": {"a": 6.037, "b": 6.163, "c": 6.802, "alpha": 103.87, "beta": 97.1, "gamma": 90.35}, "sites": [["Li", "2i", 0.0116, 0.2516, 0.0056], ["Li", "2i", 0.2418, 0.9318, 0.6874], ["Li", "2i", 0.2538, 0.4254, 0.7023], ["Be", "2i", 0.2253, 0.1166, 0.317], ["Be", "2i", 0.2285, 0.548, 0.3249], ["Be", "2i", 0.4361, 0.7814, 0.125], ["H", "2i", 0.0262, 0.0363, 0.186], ["H", "2i", 0.0284, 0.5639, 0.1964], ["H", "2i", 0.2043, 0.1345, 0.5213], ["H", "2i", 0.2237, 0.6337, 0.5355], ["H", "2i", 0.2928, 0.7292, 0.9373], ["H", "2i", 0.2894, 0.3202, 0.2708], ["H", "2i", 0.33, 0.2231, 0.8889], ["H", "2i", 0.4223, 0.6343, 0.2608], ["H", "2i", 0.4227, 0.0018, 0.2569]], "relaxed_in": "r²SCAN", "starting_structure": "a calculated one from the Alexandria database"}, "ground_state": {"method": "r²SCAN", "program": "our DFT code", "energy_above_hull_meV_per_atom": 1, "magnetic_order": "none"}, "run_times": {"this_property": ["Our DFT code, r²SCAN single point with Bader charges (30 atoms, 168 k-points): 12 s on 16 vCPUs (Intel Xeon)."]}}